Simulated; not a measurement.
{"formula": "RbRuH2Cl8", "space_group": "P-1", "property": "magnetic ground state among collinear orders", "method": {"name": "r²SCAN+rVV10", "program": "dft", "known_error": "On insulators without a U in our tests, it told rightly whether a magnet has a net moment or is an antiferromagnet in 124 of 135, missed measured ordered moments by 0.4 μB on average, and gave an order to 9 of 22 that really have none. Its competing phases and elements may have used any of our builds. Put on one zero, their energies agreed within 0.13 meV per atom in nine of ten, but about one magnetic run in fifty ended in another state."}, "notes": ["The moments are spins alone, and a site's is that within a sphere whose radius is about 0.4 of its atom's shortest bond. That holds only a third to three quarters of a 4d or 5d ion's spin.", "A label such as Cl1 counts that element's sites, in the structure's order.", "Without a U, the gap in r²SCAN+rVV10 of a compound with moments on an open d shell can be several times too narrow."], "caution": "Some of these results are doubtful; see the notes after them.", "values": {"magnetic_order": "antiferromagnetic", "kind_of_order_is_decided_in_this_method": true, "net_moment_μB_per_formula_unit": 0.0, "site_moments_μB": {"Ru": [1.75, -1.75], "Cl1": [0.13, -0.13], "Cl3": [0.05, -0.05], "Cl4": [0.09, -0.09]}, "list_of_orders": [{"order": "the ground state's order (spins opposed in all of the Ru–Ru pairs at 6.05 Å, all at 6.24 Å and all at 7.61 Å)", "energy_meV_per_magnetic_atom": -16.3}, {"order": "spins opposed in all of the Ru–Ru pairs at 6.05 Å, all at 6.24 Å and none at 7.61 Å", "energy_meV_per_magnetic_atom": -16.1}, {"order": "spins opposed in all of the Ru–Ru pairs at 6.05 Å, none at 6.24 Å and all at 7.61 Å", "energy_meV_per_magnetic_atom": -11.5}, {"order": "spins opposed in all of the Ru–Ru pairs at 6.05 Å, none at 6.24 Å and none at 7.61 Å", "energy_meV_per_magnetic_atom": -11.3}, {"order": "parallel spins", "energy_meV_per_magnetic_atom": 0}]}, "structure": {"cell": {"a": 6.051, "b": 6.239, "c": 7.615, "alpha": 84.12, "beta": 77.51, "gamma": 80.33}, "sites": [["Rb", "1a", 0, 0, 0], ["Ru", "1f", 0.5, 0, 0.5], ["H", "2i", 0.3695, 0.4146, 0.2008], ["Cl", "2i", 0.1416, 0.1977, 0.5518], ["Cl", "2i", 0.208, 0.457, 0.1065], ["Cl", "2i", 0.3546, 0.6969, 0.6561], ["Cl", "2i", 0.4442, 0.8935, 0.2332]], "relaxed_in": "r²SCAN+rVV10", "starting_structure": "a calculated one from the Alexandria database"}, "ground_state": {"method": "r²SCAN+rVV10", "program": "dft", "energy_above_hull_meV_per_atom": 11}, "notes_on_the_results": {"notes": ["By their coarse meshes of k-points, the list's energies can be several meV off.", "Spins are opposed in all of the Ru–Ru pairs at 6.05 Å and in all at 6.24 Å. The spins form alternating (111) layers, 4.3 Å apart. With its spins parallel, the net moment is 3.00 μB per formula unit, which counts the spin outside the spheres too.", "This is the lowest state found from 13 collinear starts. The list's distances and energies, per Ru, are from rougher runs with fewer k-points, on the structure relaxed from parallel spins. With the full k-points, and relaxed only where that promised a gain, this state lies 15.8 meV per Ru below parallel spins. Relaxing this order promised next to no gain, so its structure is the one to which the parallel start relaxed. The list leaves out further states, from −5.7 up.", "The ground state leaves out spin–orbit coupling, which is strong on Ru, and can change or remove the moments, and with them the order and any gap."]}}